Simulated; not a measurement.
{"formula": "MoMnAlC", "space_group": "P-3m1", "property": "magnetic moments under pressure", "method": {"name": "r²SCAN, from cells of slightly less and more volume with the shape and atoms relaxed, at 0 K", "program": "dft", "known_error": "In our tests of r²SCAN on three strongly magnetic metals, the net moment's fall with pressure was within 12% of the measured one in two of them, but three times too small in YFe₂, and in 29 crystals whose d ln m/d ln V was 1 or more, another meta-GGA found no magnetic order in half, and typically differed by a factor of two in the rest."}, "notes": ["The remaining notes are on the crystal's structure and ground state.", "r²SCAN can give a metal moments that are too large, or that the real one lacks, and can choose the wrong order."], "values": {"log_moment_slope_with_log_volume": 0.95, "hydrostatic_bulk_modulus_GPa": 168}, "structure": {"cell": {"a": 2.944, "c": 13.092}, "sites": [["Mo", "2d", "1/3", "2/3", 0.0954], ["Mn", "2d", "1/3", "2/3", 0.42], ["Al", "2d", "1/3", "2/3", 0.7405], ["C", "1a", 0, 0, 0], ["C", "1b", 0, 0, 0.5]], "relaxed_in": "r²SCAN", "starting_structure": "a calculated one from the Open Quantum Materials Database"}, "ground_state": {"method": "r²SCAN", "program": "dft", "energy_above_hull_meV_per_atom": 54, "magnetic_order": "antiferromagnetic"}, "notes_on_the_results": {"notes": ["With 2% less and more volume (steps of 0.02 in ln V), and the shape and atoms relaxed, in the same magnetic order, the pressure changes by +3.51 and −3.19 GPa, which is a bulk modulus of 168 GPa. Each 1% of volume changes a by 0.39% and c by 0.22%.", "The integral of the spin density's size, which is 0.77 μB per atom, changes by −1.87% when squeezed and by +1.94% when stretched, so d ln m/d ln V is 0.95."]}, "run_times": {"this_property": ["r²SCAN relaxation in a fixed cell, 7 runs (16 atoms, 576 k-points, spin-polarised): from 17 s (4 steps) to 51 s (3 steps) on 16 vCPUs (Intel Xeon), summing to 4.1 min."]}}